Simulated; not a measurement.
{"formula": "C11H11N3O4", "space_group": "P-1", "property": "relaxed structure and formation energy", "method": {"name": "r²SCAN+rVV10", "program": "dft", "known_error": "On molecular and organic crystals with hydrogen in our tests, none with a Hubbard U, it put 14 formation energies 0.1 eV per atom below their measured enthalpies, and made volumes 5% too small, on average. Its competing phases and elements may have used any of our builds. Put on one zero, their energies agreed within 0.13 meV per atom in nine of ten, but about one magnetic run in fifty ended in another state."}, "notes": ["The hull is built from a list of measured and predicted phases of these elements, in the same method. Most of those were relaxed by a learned potential and then loosely by DFT, which in a few left the potential's cell as it was.", "The formation energy leaves out zero-point energy, which matters with so much hydrogen, and in our tests those of compounds rich in N–H bonds lay 0.06 to 0.19 eV per atom below their measured enthalpies.", "The cohesive energy is relative to free atoms, and not to free molecules.", "An organic compound can lie far above the hull and still keep, since its bonds change only over high barriers.", "The groups are judged by their atoms' distances, and leave out bonds to metals.", "A label such as C1 counts that element's sites, in the structure's order.", "The formation energy is relative to graphite, H₂ molecules, O₂ molecules and N₂ molecules.", "Our list of phases has no other structure of this formula, so none was compared.", "In a crystal of molecules, the gap in r²SCAN+rVV10 was typically 35 to 45% narrower than by G₀W₀ in our tests."], "structure": {"cell": {"a": 6.453, "b": 7.014, "c": 11.573, "alpha": 80.42, "beta": 88.6, "gamma": 76.09}, "sites": [["C", "2i", 0.1366, 0.0975, 0.1818], ["C", "2i", 0.144, 0.0904, 0.3025], ["C", "2i", 0.2149, 0.4283, 0.6264], ["C", "2i", 0.2199, 0.4162, 0.7473], ["C", "2i", 0.2443, 0.761, 0.2075], ["C", "2i", 0.2516, 0.2574, 0.5754], ["C", "2i", 0.257, 0.7533, 0.3281], ["C", "2i", 0.2661, 0.2294, 0.8175], ["C", "2i", 0.2931, 0.0698, 0.6461], ["C", "2i", 0.2964, 0.5712, 0.1591], ["C", "2i", 0.3045, 0.056, 0.768], ["H", "2i", 0.0917, 0.2389, 0.1234], ["H", "2i", 0.1014, 0.2262, 0.3394], ["H", "2i", 0.1848, 0.5734, 0.5714], ["H", "2i", 0.197, 0.5489, 0.7871], ["H", "2i", 0.2367, 0.7217, -0.0081], ["H", "2i", 0.2546, 0.2676, 0.481], ["H", "2i", 0.2991, 0.461, 0.0074], ["H", "2i", 0.2869, 0.0794, 0.974], ["H", "2i", 0.2844, 0.9181, 0.5204], ["H", "2i", 0.3113, 0.6117, 0.3852], ["H", "2i", 0.4529, 0.7748, 0.8084], ["O", "2i", 0.2775, 0.2164, 0.936], ["O", "2i", 0.3269, 0.8966, 0.6048], ["O", "2i", 0.3469, 0.8783, 0.8426], ["O", "2i", 0.3595, 0.4111, 0.2264], ["N", "2i", 0.1886, 0.9338, 0.1336], ["N", "2i", 0.2083, 0.919, 0.3754], ["N", "2i", 0.2682, 0.5865, 0.044]], "relaxed_in": "r²SCAN+rVV10", "before_relaxation": {"source": "a measured one from the Crystallography Open Database", "space_group": "P-1", "cell": {"a": 6.687, "b": 7.074, "c": 11.721, "alpha": 80.61, "beta": 87.92, "gamma": 76.02}, "sites": [["C", "2i", 0.1395, 0.0934, 0.1826], ["C", "2i", 0.1499, 0.0852, 0.3011], ["C", "2i", 0.2142, 0.4254, 0.6271], ["C", "2i", 0.2208, 0.4143, 0.7454], ["C", "2i", 0.2469, 0.7609, 0.2062], ["C", "2i", 0.2503, 0.2562, 0.5769], ["C", "2i", 0.2606, 0.7531, 0.3244], ["C", "2i", 0.2641, 0.2316, 0.8136], ["C", "2i", 0.2904, 0.0726, 0.6459], ["C", "2i", 0.2986, 0.5725, 0.1566], ["C", "2i", 0.2995, 0.0596, 0.7656], ["H", "2i", 0.0958, 0.2181, 0.135], ["H", "2i", 0.1092, 0.2044, 0.3324], ["H", "2i", 0.1846, 0.551, 0.5793], ["H", "2i", 0.1959, 0.5309, 0.7793], ["H", "2i", 0.241, 0.701, 0.002], ["H", "2i", 0.2474, 0.2661, 0.4951], ["H", "2i", 0.285, 0.487, 0.007], ["H", "2i", 0.288, 0.107, 0.958], ["H", "2i", 0.3, 0.913, 0.525], ["H", "2i", 0.3035, 0.6285, 0.3723], ["H", "2i", 0.428, 0.799, 0.807], ["O", "2i", 0.275, 0.2192, 0.9326], ["O", "2i", 0.3246, 0.8986, 0.6051], ["O", "2i", 0.341, 0.8834, 0.8394], ["O", "2i", 0.3613, 0.4148, 0.221], ["N", "2i", 0.189, 0.9315, 0.1335], ["N", "2i", 0.2149, 0.9163, 0.3728], ["N", "2i", 0.2685, 0.5882, 0.0442]]}}, "values": {"formation_energy_eV_per_atom": -0.302, "energy_above_hull_meV_per_atom": 226, "cohesive_energy_eV_per_atom": 5.0, "band_gap_eV": 2.02, "gap_is_direct": false, "least_direct_gap_eV": 2.06, "density_g_per_cm3": 1.65, "volume_Å3_per_atom": 8.64, "magnetic_order": "none", "covalent_groups_of_non_metals_per_formula_unit": {"C5H5N3O": 1, "C6H6O3": 1}, "dimensions_of_bonding": 0, "is_polar": false, "nearest_neighbours_Å": {"H–O": 0.98, "H–N": 1.01, "C–H": 1.08, "C–O": 1.24, "C–N": 1.33}, "neighbours": {"C1, C2 and C7": "1 H at 1.08 Å, 1 N at 1.33 Å and 1 C at 1.39 Å (N–C–C 121 to 122°)", "C3, C4 and C6": "1 H at 1.08 Å and 2 C at 1.39 to 1.40 Å (C–C–C 119 to 121°)", "C5": "1 N at 1.34 Å and 2 C at 1.39 and 1.49 Å", "C8, C9 and C11": "1 O at 1.35 to 1.36 Å and 2 C at 1.39 to 1.40 Å", "C10": "1 O at 1.24 Å, 1 N at 1.33 Å and 1 C at 1.49 Å", "H1, H2, H3, H4, H6 and H10": "1 C at 1.08 Å", "H5 and H7": "1 N at 1.01 Å, facing 1 O at 2.06 to 2.09 Å (N–H···O 142 to 165°)", "H8": "1 O at 0.98 Å, facing 1 N at 2.12 Å (O–H···N 137°)", "H9": "1 O at 1.00 Å, facing 1 N at 1.76 Å (O–H···N 172°)", "H11": "1 O at 1.00 Å, facing 1 O at 1.65 Å (O–H···O 171°)", "O1, O2 and O3": "1 H at 0.98 to 1.00 Å and 1 C at 1.35 to 1.36 Å", "O4": "1 C at 1.24 Å", "N1 and N2": "2 C at 1.33 to 1.34 Å (116 to 117° apart)", "N3": "2 H at 1.01 Å (120° apart) and 1 C at 1.33 Å"}, "lowest_mixture_of_other_formulas": [{"formula": "NH4CH2O2N", "space_group": "Ibam", "share_of_atoms": 0.379, "formation_energy_eV_per_atom": -0.731, "structure_is_from": "the Materials Project"}, {"formula": "C", "share_of_atoms": 0.328}, {"formula": "(NH4)2CO3·H2O", "space_group": "Pnma", "share_of_atoms": 0.293, "formation_energy_eV_per_atom": -0.855, "structure_is_from": "OQMD"}], "energy_above_that_mixture_meV_per_atom": 226}, "measured": ["Measured at 100 K: a = 6.687 Å, b = 7.074 Å, c = 11.721 Å, α = 80.61°, β = 87.92° and γ = 76.02° (Thakuria et al., Crystal Growth & Design, 2012; COD 4506455). The relaxed volume is 5.6% smaller. In the measured cell, the relaxed fractional coordinates put every atom but H within 0.07 Å of its measured place, and every H within 0.25 Å. A measured place of H is often rough, above all where it was found with X-rays, which hardly see H and put it too near the atom that it is bonded to."], "notes_on_the_results": {"notes": ["DFT reaches this structure both by itself and after a learned potential has taken the relaxation's first steps. No distortion of lower symmetry was looked for, except any that an order of spins or orbitals brings, so the crystal may be unstable against one.", "Its volume ends 6% smaller than in the measured structure from which it began. The calculation leaves out thermal and zero-point expansion.", "The strongest bonds, judged by their lengths, form separate C₆H₆O₃ and C₅H₅ON₃ groups, and the shortest contact between those is H–O at 1.65 Å. Between atoms other than H it is O–O at 2.64 Å.", "No moments survive from a start with parallel spins.", "The band gap is indirect, from a point near k = (−0.08, 0.04, 0.16) to a point near k = (0.44, 0.01, 0.15). The least direct gap lies at a point near k = (0.33, 0.01, −0.05). Here k is in the reciprocal axes of the conventional cell."]}, "run_times": {"relaxation_and_ground_state": ["The learned potential PET-MAD, first guess at the structure, which DFT may not use (58 atoms): 51 s on 4 vCPUs (AMD EPYC).", "r²SCAN+rVV10 single point, 2 runs (58 atoms, 18 k-points, spin-polarised): 12 to 24 s each on 16 vCPUs (Intel Xeon).", "r²SCAN+rVV10 relaxation, 5 runs (58 atoms): from 16 s (18 k-points, 2 steps) to 60 s (18 k-points, 14 steps) on 16 vCPUs (Intel Xeon), summing to 2.9 min.", "r²SCAN+rVV10 single point with band energies, 3 runs (58 atoms, 18 k-points): from 22 s (bands at 15 k-points) to 37 s (bands at 111 k-points) on 16 vCPUs (Intel Xeon), summing to 84 s.", "Together these used 82 vCPU-minutes."]}}